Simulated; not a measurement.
{"formula": "Nb4CoNi", "space_group": "I422", "property": "relaxed structure and formation energy", "method": {"name": "r²SCAN", "program": "dft", "known_error": "On alloys and other crystals with few anions or none in our tests, it missed measured formation enthalpies by 0.05 eV per atom and volumes by 1.5% on average. Its competing phases and elements may have used any of our builds. Put on one zero, their energies agreed within 0.13 meV per atom in nine of ten, but about one magnetic run in fifty ended in another state."}, "notes": ["A learned potential took the relaxation's first steps, and DFT finished it. No distortion of lower symmetry was looked for, except any that an order of spins or orbitals brings, so the crystal may be unstable against one.", "The hull is built from a list of measured and predicted phases of these elements, in the same method. Most of those were relaxed by a learned potential and then loosely by DFT, which in a few left the potential's cell as it was.", "In our tests the cohesive energies of 22 transition metals missed by 0.4 eV per atom on average, and a compound carries its elements' errors in proportion.", "The states at the Fermi level are averaged over about 0.1 eV.", "The formation energy is relative to bcc Nb, ferromagnetic fcc Co (lower in r²SCAN than its usual form) and ferromagnetic fcc Ni.", "Our list of phases has no other structure of this formula, so none was compared.", "r²SCAN puts the magnetic metals Cr, Fe and Co too low in energy beside many of their compounds, so one that has been made can seem unstable, most of all where that element is among its competing phases. In our tests, the formation energies of CoSb, Co₂P, Zr₂Co, HfCo₂, FeGe, FeSi and Cr₃Si lay about 0.1 to 0.2 eV per atom above measured ones, but those of Pt's alloys with Cr or Fe (CrPt₃, FePt, FePt₃ and Fe₃Pt) lay about as far below."], "values": {"formation_energy_eV_per_atom": -0.135, "energy_above_hull_meV_per_atom": 0, "cohesive_energy_eV_per_atom": 5.99, "band_gap_eV": 0.0, "states_at_fermi_level_per_eV_per_atom": 0.99, "unenhanced_sommerfeld_coefficient_mJ_per_K2_per_mol_of_atoms": 2.33, "density_g_per_cm3": 8.75, "volume_Å3_per_atom": 15.48, "magnetic_order": "none", "dimensions_of_bonding": 3, "is_polar": false, "nearest_neighbours_Å": {"Co–Ni": 2.46, "Nb–Co": 2.62}, "neighbours": {"Nb": "2 Co at 2.62 Å, 2 Ni at 2.62 Å and 11 Nb at 2.76 to 3.27 Å", "Co": "2 Ni at 2.46 Å and 8 Nb at 2.62 Å", "Ni": "2 Co at 2.46 Å and 8 Nb at 2.62 Å"}, "lowest_mixture_of_other_formulas": [{"formula": "Nb2Co", "space_group": "I4/mcm", "share_of_atoms": 0.5, "formation_energy_eV_per_atom": -0.094, "structure_is_by_analogy": true}, {"formula": "Nb2Ni", "space_group": "I4/mcm", "share_of_atoms": 0.5, "formation_energy_eV_per_atom": -0.169, "structure_is_by_analogy": true}], "energy_above_that_mixture_meV_per_atom": -3}, "structure": {"cell": {"a": 6.141, "c": 4.926}, "sites": [["Nb", "8j", 0.1591, 0.6591, 0.25], ["Co", "2a", 0, 0, 0], ["Ni", "2b", 0, 0, 0.5]], "relaxed_in": "r²SCAN", "before_relaxation": {"source": "a guess, made by putting other elements into another crystal's structure, and relaxing or resizing it with learned potentials", "space_group": "I422", "cell": {"a": 6.178, "c": 4.937}, "sites": [["Nb", "8j", 0.1602, 0.6602, 0.25], ["Co", "2a", 0, 0, 0], ["Ni", "2b", 0, 0, 0.5]]}}, "notes_on_the_results": {"notes": ["The relaxed crystal is itself among the listed phases, one built by analogy with a form of Ta₄CoNi.", "No lower state came from starting with parallel or opposed spins."]}, "run_times": {"relaxation_and_ground_state": ["The learned potential PET-OMat, first guess at the structure, which DFT may not use (6 atoms): 9 s on 4 vCPUs (AMD EPYC).", "r²SCAN single point, 18 runs: from 8 s (6 atoms, 7×7×7 k-mesh, light settings) to 34 s (12 atoms, 160 k-points, spin-polarised, light settings) on 4 vCPUs (AMD EPYC), summing to 5.5 min.", "r²SCAN relaxation (6 atoms, 8×8×8 k-mesh, 5 steps): 23 s on 4 vCPUs (AMD EPYC).", "r²SCAN single point with band energies (6 atoms, 8×8×8 k-mesh, bands at 216 k-points): 22 s on 4 vCPUs (AMD EPYC).", "Together these used 26 vCPU-minutes."]}}